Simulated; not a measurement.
{"material": "amorphous La₀.₇Ta₀.₃O₁.₈ on Ge", "family": "amorphous insulators on silicon, germanium and other cubic channels", "design": {"channel": "Ge", "host": "La", "guest": "Ta", "share": 0.3, "nitrogen": 0}, "what": "one cell of amorphous La₀.₇Ta₀.₃O₁.₈", "formula": "La24Ta10O61", "method": "Quenched from the melt with the learned potential PET-MAD, which also gave the vibrations, and relaxed with its cell in r²SCAN (our DFT code). The gap with vibrations is from one snapshot, so its difference from the gap at rest is noisy. A gap is at Γ. It passes over one filled level for every 20 anions, and up to as many empty ones that are spread over fewer than ten atoms. The optical permittivity is from r²SCAN in VASP.", "check_against_measurements": {"summary": "This method failed its check, against internal photoemission from one group on 12 channels and photoemission from seven groups on silicon. Between channels, a change in the insulator's conduction edge over the channel's valence edge was 0.68 eV off (root mean square), where 0.5 was allowed and predicting no change gives 0.70. A change of insulator was 0.69 eV off for electrons, against 0.64, and 0.87 for holes, against 0.92. Without silica, both were about twice as far off as predicting no change. Against internal photoemission, the conduction edges of insulators other than silica lay 0.5 eV too low on silicon, on average, and 0.5 eV too high on germanium. Barriers for holes were 0.7 eV too high on average, and Al₂O₃'s and HfO₂'s on silicon 0.9 to 2.3 eV too high. Nine of the alloy channels weren't compared, SiGe among them. The channel's gap, which the barrier for electrons subtracts, is unchecked, as are the density, the permittivity and the bonds.", "properties": {}}, "caveats": ["By our own rule, a cell is partly crystallised if its cations' strongest Bragg peak is over half a perfect crystal's. Glassy ones have 0.15 to 0.4 of it, and some lie between.", "The hybrid's gaps of these glasses can miss those of real films by about 2 eV either way. Silica's is 9.9 eV against a measured 8.9 (Afanas'ev and Stesmans, 2000)."], "quench_ps": 13.8, "partly_crystallised": false, "density_g_cm3": 6.802, "optical_permittivity_zz": 4.128, "gap_ev": {"r2scan": 4.382, "hse06": 5.492, "dielectric_dependent_pbe0": 6.178, "dielectric_dependent_pbe0_with_vibrations": 5.877}, "cations": {"La": {"anions_around": 7.333, "median_bond_angstrom": 2.504}, "Ta": {"anions_around": 5.5, "median_bond_angstrom": 1.961}}, "largest_force_left_ev_angstrom": 0.071, "structure_from_learned_potential": {"lattice_angstrom": [[11.439, 0.0, 0.0], [0.0, 11.439, 0.0], [0.0, 0.0, 11.439]], "sites_fractional": [["O", 0.0454, 0.4783, 0.6023], ["O", 0.568, 0.5518, 0.6485], ["O", 0.9738, 0.0111, 0.7955], ["La", 0.7912, 0.1297, 0.8272], ["La", 0.9086, 0.4325, 0.7508], ["O", 0.4291, 0.9771, 0.8192], ["Ta", 0.9793, 0.9467, 0.6345], ["O", 0.5911, 0.832, 0.6486], ["La", 0.4891, 0.1254, 0.3019], ["Ta", 0.7016, 0.5168, 0.5514], ["La", 0.4867, 0.0458, 0.9903], ["La", 0.9689, 0.7612, 0.2382], ["O", 0.8783, 0.4502, 0.962], ["O", 0.9327, 0.2384, 0.7351], ["La", 0.0951, 0.39, 0.4241], ["O", 0.0838, 0.0481, 0.2929], ["Ta", 0.044, 0.5131, 0.9919], ["O", 0.6784, 0.9541, 0.8934], ["O", 0.8641, 0.9383, 0.3011], ["O", 0.1086, 0.3705, 0.868], ["O", 0.202, 0.1389, 0.9761], ["Ta", 0.6971, 0.6571, 0.2768], ["La", 0.1203, 0.1678, 0.7735], ["O", 0.2946, 0.3515, 0.3793], ["O", 0.1141, 0.0395, 0.6069], ["La", 0.2457, 0.3268, 0.0353], ["O", 0.1861, 0.8992, 0.8833], ["O", 0.356, 0.1134, 0.4699], ["O", 0.8155, 0.6045, 0.626], ["O", 0.9723, 0.2536, 0.3458], ["O", 0.8283, 0.1634, 0.0262], ["La", 0.4739, 0.4486, 0.3142], ["La", 0.1733, 0.9872, 0.1034], ["Ta", 0.2323, 0.6786, 0.3633], ["Ta", 0.3431, 0.2827, 0.5345], ["O", 0.3684, 0.414, 0.8748], ["La", 0.4532, 0.819, 0.2204], ["O", 0.2322, 0.6333, 0.5255], ["O", 0.7757, 0.4135, 0.4451], ["Ta", 0.3267, 0.8458, 0.8283], ["La", 0.2177, 0.9654, 0.4334], ["La", 0.7809, 0.9853, 0.1184], ["La", 0.4307, 0.6927, 0.5915], ["O", 0.809, 0.9027, 0.6711], ["O", 0.208, 0.5467, 0.003], ["O", 0.7712, 0.5262, 0.2004], ["O", 0.3715, 0.4317, 0.6074], ["O", 0.3385, 0.9967, 0.2406], ["O", 0.3368, 0.6018, 0.2707], ["O", 0.7678, 0.7585, 0.1559], ["O", 0.5152, 0.2925, 0.4546], ["O", 0.5953, 0.4614, 0.9566], ["O", 0.3303, 0.8639, 0.6584], ["La", 0.4189, 0.5984, 0.9832], ["La", 0.4841, 0.0334, 0.627], ["O", 0.039, 0.5895, 0.8338], ["O", 0.6084, 0.0461, 0.4514], ["Ta", 0.6835, 0.823, 0.7925], ["O", 0.7994, 0.1442, 0.2691], ["O", 0.3526, 0.7964, 0.4137], ["O", 0.3359, 0.6771, 0.7989], ["O", 0.5767, 0.9874, 0.1608], ["O", 0.881, 0.0693, 0.5102], ["O", 0.5875, 0.7196, 0.8742], ["O", 0.0782, 0.6035, 0.3531], ["O", 0.9771, 0.6496, 0.0571], ["O", 0.3836, 0.8258, 0.9975], ["O", 0.5615, 0.6378, 0.1655], ["O", 0.585, 0.2228, 0.9272], ["O", 0.8236, 0.6961, 0.3878], ["O", 0.0379, 0.8043, 0.6927], ["O", 0.4274, 0.2094, 0.0993], ["O", 0.7179, 0.3844, 0.6602], ["O", 0.8134, 0.7398, 0.8528], ["La", 0.2173, 0.4979, 0.7432], ["La", 0.7359, 0.8859, 0.4701], ["O", 0.6055, 0.5757, 0.4143], ["O", 0.6421, 0.1563, 0.6831], ["O", 0.0549, 0.3951, 0.1154], ["La", 0.9924, 0.6675, 0.546], ["O", 0.1733, 0.806, 0.2699], ["La", 0.526, 0.36, 0.7514], ["La", 0.0041, 0.7983, 0.8957], ["Ta", 0.5424, 0.3302, 0.0505], ["La", 0.7428, 0.608, 0.0036], ["O", 0.3948, 0.2109, 0.6814], ["O", 0.0046, 0.8682, 0.4797], ["O", 0.4206, 0.4319, 0.1133], ["O", 0.1834, 0.2803, 0.5801], ["La", 0.7188, 0.2261, 0.5102], ["O", 0.6095, 0.7962, 0.3403], ["O", 0.9885, 0.9036, 0.0791], ["Ta", 0.9339, 0.088, 0.3528], ["La", 0.8551, 0.3219, 0.1596], ["O", 0.6278, 0.3167, 0.1863]]}, "structure_after_r2scan": {"lattice_angstrom": [[11.488, 0.216, 0.25], [0.216, 11.975, 0.197], [0.25, 0.197, 10.871]], "sites_fractional": [["O", 0.0553, 0.4883, 0.5964], ["O", 0.5484, 0.5191, 0.6518], ["O", 0.9594, 0.0049, 0.7912], ["La", 0.7898, 0.1478, 0.8144], ["La", 0.9249, 0.4233, 0.7569], ["O", 0.4421, 0.9536, 0.8308], ["Ta", 0.9847, 0.9424, 0.6304], ["O", 0.6003, 0.8391, 0.6474], ["La", 0.4795, 0.1329, 0.2865], ["Ta", 0.6904, 0.4899, 0.5627], ["La", 0.5024, 0.0708, 0.9667], ["La", 0.9737, 0.7787, 0.2504], ["O", 0.8847, 0.4606, 0.9738], ["O", 0.9462, 0.2392, 0.7397], ["La", 0.0933, 0.4014, 0.4028], ["O", 0.0849, 0.0586, 0.2825], ["Ta", 0.0457, 0.5184, 0.0026], ["O", 0.6944, 0.9661, 0.8897], ["O", 0.8692, 0.9579, 0.2997], ["O", 0.1152, 0.3753, 0.8665], ["O", 0.2045, 0.1398, 0.9702], ["Ta", 0.6992, 0.6665, 0.2903], ["La", 0.1268, 0.1592, 0.7672], ["O", 0.2917, 0.3458, 0.3676], ["O", 0.118, 0.0291, 0.5982], ["La", 0.2413, 0.3192, 0.0392], ["O", 0.1895, 0.8965, 0.878], ["O", 0.3448, 0.1094, 0.4591], ["O", 0.8101, 0.5675, 0.6266], ["O", 0.9639, 0.2604, 0.3553], ["O", 0.8286, 0.1778, 0.0191], ["La", 0.4854, 0.4459, 0.3289], ["La", 0.183, 0.9794, 0.0896], ["Ta", 0.2422, 0.6822, 0.3619], ["Ta", 0.3175, 0.2646, 0.5276], ["O", 0.3992, 0.3845, 0.9042], ["La", 0.4692, 0.8345, 0.2083], ["O", 0.2709, 0.6273, 0.5268], ["O", 0.7193, 0.3967, 0.4249], ["Ta", 0.3348, 0.8356, 0.833], ["La", 0.2198, 0.959, 0.4202], ["La", 0.7927, 0.0032, 0.1104], ["La", 0.4592, 0.7072, 0.5714], ["O", 0.8204, 0.8776, 0.6575], ["O", 0.2125, 0.5352, 0.9918], ["O", 0.7687, 0.5358, 0.2154], ["O", 0.3431, 0.3986, 0.615], ["O", 0.3417, 0.9976, 0.2261], ["O", 0.3403, 0.6062, 0.2567], ["O", 0.7681, 0.7675, 0.1642], ["O", 0.4997, 0.2791, 0.4663], ["O", 0.5986, 0.4782, 0.9755], ["O", 0.3438, 0.864, 0.6534], ["La", 0.4101, 0.6, 0.0113], ["La", 0.4713, 0.0259, 0.6209], ["O", 0.0378, 0.592, 0.8325], ["O", 0.6017, 0.0484, 0.4401], ["Ta", 0.6918, 0.8351, 0.7963], ["O", 0.7991, 0.1558, 0.2738], ["O", 0.3553, 0.7985, 0.402], ["O", 0.3488, 0.6767, 0.8026], ["O", 0.5828, 0.0025, 0.1456], ["O", 0.8828, 0.0683, 0.5192], ["O", 0.5949, 0.7387, 0.8884], ["O", 0.0867, 0.6196, 0.369], ["O", 0.9918, 0.6521, 0.0726], ["O", 0.366, 0.8055, 0.0133], ["O", 0.5686, 0.6513, 0.1707], ["O", 0.5995, 0.2399, 0.9191], ["O", 0.8236, 0.7047, 0.4002], ["O", 0.0519, 0.8055, 0.6916], ["O", 0.4245, 0.2134, 0.0895], ["O", 0.7199, 0.3562, 0.6658], ["O", 0.8194, 0.7456, 0.8546], ["La", 0.2234, 0.5155, 0.7401], ["La", 0.7364, 0.8954, 0.464], ["O", 0.6034, 0.5854, 0.431], ["O", 0.618, 0.1423, 0.6852], ["O", 0.0544, 0.4059, 0.1384], ["La", 0.9765, 0.6716, 0.5646], ["O", 0.1779, 0.8099, 0.264], ["La", 0.5069, 0.3274, 0.732], ["La", 0.0076, 0.7957, 0.901], ["Ta", 0.531, 0.3444, 0.0396], ["La", 0.7373, 0.6182, 0.0078], ["O", 0.3558, 0.1853, 0.6893], ["O", 0.0098, 0.8632, 0.4693], ["O", 0.4113, 0.4294, 0.1352], ["O", 0.1567, 0.2653, 0.5584], ["La", 0.7009, 0.214, 0.4944], ["O", 0.6, 0.7944, 0.3649], ["O", 0.9919, 0.9076, 0.0753], ["Ta", 0.9377, 0.1016, 0.3535], ["La", 0.8381, 0.3324, 0.1633], ["O", 0.6117, 0.3175, 0.1883]]}, "run_times": ["r²SCAN and HSE06 on the channel's crystal in our DFT code (8 atoms): 44 s on 16 vCPUs (Intel Xeon).", "melt, quench and vibrations of the glass with PET-MAD, 6 runs (95 atoms): 2,157 to 3,503 s each on 4 vCPUs (AMD EPYC).", "r²SCAN relaxation of the glass in our DFT code, 6 runs (95 atoms): 153 to 1,189 s each on 16 vCPUs (AMD EPYC, Intel Xeon).", "levels of the glass in our DFT code, once with HSE06 and twice with dielectric-dependent PBE0, 6 runs (95 atoms): 379 to 467 s each on 16 vCPUs (AMD EPYC, Intel Xeon).", "melt and quench of the insulator on the channel with PET-MAD, 10 runs (216 atoms): 802 to 1,340 s each on 16 vCPUs (AMD EPYC).", "r²SCAN relaxation of the stack in our DFT code, 10 runs (216 atoms): 286 to 861 s each on 16 vCPUs (AMD EPYC, Intel Xeon)."]}